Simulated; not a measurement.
{"formula": "Sc3Rh2Ge4", "space_group": "C2/m", "property": "orbital make-up of the electronic states", "method": {"name": "r²SCAN, with Löwdin's projections of the states", "program": "our DFT code", "known_error": "In our tests on 61 crystals, our DFT code and VASP agreed within 0.05 eV on a centre and 1 point on a share nine times in ten, but another choice of orbitals often changes a share by 10 to 60% of itself, and typically moves a centre by 0.1 eV, or by 0.3 for an early metal's d and 0.7 for a metal's p."}, "notes": ["Our DFT code projects the states on free atoms' orbitals, made orthogonal by Löwdin's method, and our own script averages over energy, so counts and shares are approximate.", "A shell's centre is the mean energy of the middle 80% of its filled states, over all its element's atoms, and its marks are the means around their 10% and 90% points. Its count includes its share of the bonds, so a formally empty shell has one too.", "Energies are from the Fermi level, and states are counted down to −12 eV, or −17 for Sc 3d, Ge 4s and Ge 4p. A shell may have gaps between its marks, so its centre is a mean and needn't be a level. Weight in a distant band can pull a mark far out, and the centre too.", "Densities of states are of both spins, and are converged to about 5%, except beside narrow peaks and in dips. Those at the Fermi level are averaged over about 0.1 eV, so beside a steep edge they take in its tail.", "The rest of the states lies in shells that aren't named, such as most elements' outer s, or in no orbital, as between the atoms. Most metals' empty p shells aren't projected on, so their neighbours' counts and shares take in part of that weight.", "The d shell of Sc is wide enough to take in part of the neighbours' states, so its weight in the filled states and at the Fermi level can be too high."], "values": {"filled_shells": {"Sc 3d": {"electrons_per_atom": 1.9, "centre_eV": -2.21, "lower_mark_eV": -6.7, "upper_mark_eV": -0.3}, "Rh 4d": {"electrons_per_atom": 8.4, "centre_eV": -3.17, "lower_mark_eV": -5.1, "upper_mark_eV": -1.3}, "Ge 4s": {"electrons_per_atom": 1.4, "centre_eV": -9.29, "lower_mark_eV": -11.2, "upper_mark_eV": -4.4}, "Ge 4p": {"electrons_per_atom": 3.0, "centre_eV": -3.54, "lower_mark_eV": -6.6, "upper_mark_eV": -1.0}}, "states_at_the_fermi_level_per_eV_per_atom": 0.56, "mean_states_per_eV_per_atom_in_ranges_from_the_fermi_level": {"−1.5 to 0 eV": 0.49, "−0.3 to 0 eV": 0.38, "0 to 0.3 eV": 0.63, "0 to 1.5 eV": 0.54}, "shares_at_the_fermi_level_percent": {"Sc 3d": 50, "Rh 4d": 24, "Ge 4p": 20, "Ge 4s": 2, "the rest": 5}, "states_at_the_fermi_level_per_eV_per_atom_of_its_element": {"Sc 3d": 0.84, "Rh 4d": 0.6, "Ge 4s": 0.026, "Ge 4p": 0.25}}, "structure": {"cell": {"a": 10.356, "b": 4.152, "c": 7.855, "beta": 111.11}, "sites": [["Sc", "2a", 0, 0, 0], ["Sc", "4i", 0.3701, 0, 0.309], ["Rh", "4i", 0.3172, 0, 0.6382], ["Ge", "4i", 0.0774, 0, 0.3958], ["Ge", "4i", 0.2891, 0, 0.9317]], "relaxed_in": "r²SCAN", "starting_structure": "a calculated one from the Alexandria database"}, "ground_state": {"method": "r²SCAN", "program": "our DFT code", "energy_above_hull_meV_per_atom": 41, "magnetic_order": "none"}, "notes_on_the_results": {"notes": ["Within 1.5 eV of the Fermi level the density of states, per eV and atom and averaged over about 0.1 eV, is highest (0.71) at +1.20 eV. Within 1.5 eV of the Fermi level it is lowest (0.32) at +0.60 eV."]}, "run_times": {"this_property": ["Our DFT code, r²SCAN single point with density of states (9 atoms, 405 k-points, 2,601-point k-mesh for the density of states): 42 s on 16 vCPUs (AMD EPYC)."]}}